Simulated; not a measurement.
{"formula": "Rb5Te3", "space_group": "I4/m", "property": "relaxed structure and formation energy", "method": {"name": "r²SCAN+rVV10", "program": "dft"}, "notes": ["A learned potential took the relaxation's first steps, and DFT finished it. No distortion of lower symmetry was looked for, except any that an order of spins or orbitals brings, so the crystal may be unstable against one.", "The values with spin–orbit coupling rest on a further run, with no atom moved. All the others leave it out.", "The hull is built from a list of measured and predicted phases of these elements, in the same method. Most of those were relaxed by a learned potential and then loosely by DFT, which in a few left the potential's cell as it was.", "A label such as Rb1 counts that element's sites, in the structure's order.", "The formation energy is relative to bcc Rb and trigonal Te.", "Our list of phases has no other structure of this formula, so none was compared.", "Without spin–orbit coupling, a narrow gap in r²SCAN+rVV10 of a compound of Sb, Te, Hg or Tl can be too wide as well as too narrow.", "With spin–orbit coupling a gap in r²SCAN+rVV10 is usually too narrow, so it needn't be nearer the real one than the gap without."], "caution": "Some of these results are doubtful; see the notes after them.", "values": {"formation_energy_eV_per_atom": -1.175, "energy_above_hull_meV_per_atom": 0, "cohesive_energy_eV_per_atom": 2.63, "band_gap_eV": 0.55, "gap_is_direct": false, "least_direct_gap_eV": 0.68, "density_g_per_cm3": 4.03, "volume_Å3_per_atom": 41.73, "magnetic_order": "none", "formation_energy_with_spin_orbit_eV_per_atom": -1.171, "band_gap_with_spin_orbit_eV": 0.44, "least_direct_gap_with_spin_orbit_eV": 0.58, "dimensions_of_bonding": 3, "is_polar": false, "nearest_neighbours_Å": {"Te–Te": 2.81, "Rb–Rb": 3.31, "Rb–Te": 3.55}, "neighbours": {"Rb1": "2 Rb at 3.31 Å and 4 Te at 3.55 Å [RbTe₄ tetrahedron, angles 103 to 124°]", "Rb2": "6 Te at 3.74 to 3.90 Å and 1 Rb at 3.79 Å", "Rb3": "6 Te at 3.72 to 3.90 Å and 1 Rb at 3.79 Å", "Te1": "1 Te at 2.81 Å and 8 Rb (4 at 3.73 and 4 at 3.85 Å)", "Te2": "10 Rb at 3.55 to 3.90 Å"}, "lowest_mixture_of_other_formulas": [{"formula": "Rb2Te", "space_group": "Pnma", "share_of_atoms": 0.75, "formation_energy_eV_per_atom": -1.198, "structure_is_from": "the Materials Project"}, {"formula": "Rb2Te2", "space_group": "Pbam", "share_of_atoms": 0.25, "formation_energy_eV_per_atom": -1.033, "structure_is_from": "the Materials Project"}], "energy_above_that_mixture_meV_per_atom": -19}, "structure": {"cell": {"a": 14.204, "c": 6.62}, "sites": [["Rb", "4d", 0, 0.5, 0.25], ["Rb", "8h", 0.0879, 0.2182, 0], ["Rb", "8h", 0.2744, 0.4089, 0], ["Te", "4e", 0, 0, 0.2877], ["Te", "8h", 0.156, 0.6564, 0]], "relaxed_in": "r²SCAN+rVV10", "before_relaxation": {"source": "a guess, made by putting other elements into another crystal's structure, and relaxing or resizing it with learned potentials", "space_group": "I4/m", "cell": {"a": 14.23, "c": 6.751}, "sites": [["Rb", "4d", 0, 0.5, 0.25], ["Rb", "8h", 0.0873, 0.2156, 0], ["Rb", "8h", 0.2722, 0.4083, 0], ["Te", "4e", 0, 0, 0.2945], ["Te", "8h", 0.1553, 0.6571, 0]]}}, "notes_on_the_results": {"notes": ["With a gap as narrow as this crystal's, r²SCAN+rVV10 can put the wrong valley lowest, as it does in Ge.", "The relaxed crystal is itself among the listed phases, one built by analogy with a form of Cs₅Te₃.", "No moments survive from a start with parallel spins.", "The band gap is indirect, from the zone-boundary point k = (1, 0, 0) to the zone-boundary point k = (0.5, 0, 0.5). The least direct gap lies at the zone-boundary point k = (0.5, 0.5, 0.5). Here k is in the reciprocal axes of the conventional cell."], "on_the_method": {"known_error": "On compounds with a large volume per atom in our tests, it missed measured formation enthalpies by 0.06 eV per atom and volumes by 1.7% on average. Its competing phases and elements may have used any of our builds. Put on one zero, their energies agreed within 0.13 meV per atom in nine of ten, but about one magnetic run in fifty ended in another state."}}, "run_times": {"relaxation_and_ground_state": ["The learned potential PET-MAD, first guess at the structure, which DFT may not use (16 atoms): 13 s on 4 vCPUs (Intel Xeon).", "r²SCAN+rVV10 single point (16 atoms, 24 k-points, spin-polarised): 10 s on 16 vCPUs (AMD EPYC).", "r²SCAN+rVV10 single point (16 atoms, 24 k-points): 27 s on 4 vCPUs (Intel Xeon).", "r²SCAN+rVV10 relaxation, 2 runs (16 atoms): 16 s (81 k-points, 2 steps) and 28 s (24 k-points, 6 steps) on 16 vCPUs (Intel Xeon).", "r²SCAN+rVV10 single point with band energies, 2 runs (16 atoms, 45 k-points): 11 s (bands at 39 k-points) and 11 s (bands at 38 k-points) on 16 vCPUs (AMD EPYC).", "r²SCAN+rVV10+SOC single point with band energies, 2 runs (16 atoms, 24 k-points): 17 s (with a search for the band edges over many further k-points) and 20 s (bands at 8 k-points) on 16 vCPUs.", "Together these used 33 vCPU-minutes."]}}